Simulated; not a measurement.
{"property": "segregation of a dopant, solute or vacancy to a planar fault", "host": "Re", "host_structure": "hcp", "fault": "I2 stacking fault on (0 0 0 1)", "guest": "Sc on a site of Re", "series": ["Guests on sites of Re at the I2 stacking fault on (0 0 0 1) in hcp Re"], "definition": "A segregation energy is that of the cell with the guest at a site, less that with it at the reference, 12.3 Å from the fault's middle. A negative one means that the fault binds the guest.", "method": "r²SCAN, with plane waves and PAW, in a fixed periodic cell of 144 sites, in which the faults lie 27 Å apart and the guest 9.6 Å from its images. The learned potential PET-MAD, which knows no charge, relaxed 15 starts, with the guest or its neighbours pushed off each site. r²SCAN relaxed every atom, from each ideal site, keeping each start's symmetry. The plane waves faded out smoothly about a cutoff of 420 eV, with Gaussian smearing of 0.2 eV, and energies are taken to zero width. It was relaxed on 4×4×1 k-points, and its energy is on 7×7×2. The DFT code's search for lower electronic states ran on each final structure, on the coarser mesh, and included magnetic ones. PBEsol and RPBE repeated the main sites as single points on r²SCAN's structures, at 330 and 330 eV. The structures were scaled by 0.997 for PBEsol and 1.009 for RPBE, which brings the pure host to that functional's own volume. There is no spin–orbit coupling, and no vibration or temperature. Neighbours are listed out to 3.34 Å, or to 1.22 times the nearest one's distance if that is more.", "known_errors": "No segregation energy has been checked directly. The changes that they imply in an intrinsic fault's energy missed their check against four measured alloys of Cu and Ag, with 5 to 10% of solute: all fell, as measured, but the median error was 75% (8 mJ/m²), and the three of Cu fell too far. Wider or longer cells, or denser k-meshes, moved the energies of ten substitutional solutes in nonmagnetic elemental metals by 0.005 eV (5%) on average, and at most by 0.02. Larger cells weren't tried in compounds. A search with three times the starts and no symmetry changed one of 13 cases drawn at random, none of them an interstitial, by over 0.01 eV. That was Ni in TiN, by 0.06, which can leave its site in several directions. A metal's expansion is an estimate, corrected by the finer mesh's stress and a guessed stiffness, and can differ by 0.05 Å from its relaxed structure's.", "segregation_energy_on_the_site_nearest_the_fault's_middle_eV": {"r2SCAN": -0.741, "PBEsol": -0.627, "RPBE": -0.645}, "agreement": "The methods agree on the sign. They span 0.114, or 17% of their mean size.", "sites": [{"height_ang": -1.11, "segregation_energy_eV": {"r2SCAN": -0.741, "PBEsol": -0.627, "RPBE": -0.645}, "r2SCAN": {"without_the_guest": {"stacking": "cubic", "neighbours_ang": "3 Re at 2.731, 9 Re at 2.759", "bader_charge_e": -0.03}, "neighbours_ang": "3 Re at 2.821, 6 Re at 2.860, 3 Re at 2.902", "move_off_the_site_ang": 0.09, "bader_charge_e": 1.52, "segregation_on_the_coarser_mesh_eV": -0.712}}, {"height_ang": -3.36, "segregation_energy_eV": {"r2SCAN": -0.373, "PBEsol": -0.312, "RPBE": -0.321}, "r2SCAN": {"without_the_guest": {"stacking": "hexagonal", "neighbours_ang": "3 Re at 2.728, 9 Re at 2.759", "bader_charge_e": 0.03}, "neighbours_ang": "1 Re at 2.804, 2 Re at 2.809, 6 Re at 2.830, 1 Re at 2.897, 2 Re at 2.904", "move_off_the_site_ang": 0.13, "bader_charge_e": 1.51, "segregation_on_the_coarser_mesh_eV": -0.365}}, {"height_ang": -5.58, "segregation_energy_eV": {"r2SCAN": 0.01}, "r2SCAN": {"without_the_guest": {"stacking": "hexagonal", "neighbours_ang": "3 Re at 2.728, 3 Re at 2.749, 6 Re at 2.759", "bader_charge_e": 0.0}, "neighbours_ang": "1 Re at 2.813, 4 Re at 2.821, 4 Re at 2.828, 1 Re at 2.844, 2 Re at 2.853", "move_off_the_site_ang": 0.05, "bader_charge_e": 1.49, "segregation_on_the_coarser_mesh_eV": 0.033}}, {"height_ang": -10.04, "segregation_energy_eV": {"r2SCAN": 0.011}, "r2SCAN": {"without_the_guest": {"stacking": "hexagonal", "neighbours_ang": "3 Re at 2.735, 3 Re at 2.747, 6 Re at 2.759", "bader_charge_e": 0.0}, "neighbours_ang": "2 Re at 2.817, 3 Re at 2.825, 4 Re at 2.833, 1 Re at 2.840, 2 Re at 2.849", "move_off_the_site_ang": 0.02, "bader_charge_e": 1.5, "segregation_on_the_coarser_mesh_eV": 0.017}}, {"height_ang": -12.28, "role": "the reference", "stands_at_eV": 0.0, "r2SCAN": {"without_the_guest": {"stacking": "hexagonal", "neighbours_ang": "3 Re at 2.735, 3 Re at 2.747, 6 Re at 2.759", "bader_charge_e": 0.0}, "neighbours_ang": "2 Re at 2.815, 3 Re at 2.825, 2 Re at 2.831, 3 Re at 2.837, 2 Re at 2.850", "move_off_the_site_ang": 0.03, "bader_charge_e": 1.5}}], "change_in_the_fault's_energy_for_each_percent_of_those_sites_mJ_per_m2": {"about": "It's an estimate for dilute guests spread at random, with no segregation. One part sums the energies on the 6 atomic planes of Re nearest the fault, and is uncertain by about 1.6, from the reference alone. The other is from the clean fault's energies in the DFT code under biaxial strains of ±2%, as each per cent changes the lattice by +0.115%, taken as alike along all axes.", "r2SCAN": -54.1, "its_parts": {"from_the_sites": -53.7, "from_the_lattice": -0.4}}, "relaxation_volume_at_the_reference_from_the_cell's_pressure_r2SCAN_ang3": 5.1, "clean_fault_r2SCAN": {"energy_mJ_per_m2": 201, "expansion_along_the_normal_ang": 0.01, "volume_for_each_site_ang3": 14.71}, "perfect_crystal_r2SCAN": {"space_group": "P6_3/mmc (194)", "unstrained_cell_to_which_the_indices_refer": {"a_ang": 2.759, "b_ang": 2.759, "c_ang": 4.461, "alpha": 90.0, "beta": 90.0, "gamma": 120.0}, "bulk_modulus_at_fixed_shape_and_sites_GPa": 387}, "structures_r2SCAN": {"about": "The atoms are those nearest the guest, in Å from it, with z along the fault's normal.", "cell_ang": [[8.276, -4.778, 0.0], [0.0, 9.557, 0.0], [-1.379, -0.796, 26.776]], "at_a_height_of_-1.11_ang": ["Sc 0.000 0.000 0.000", "Re 0.001 -1.680 2.265", "Re -1.454 0.841 2.265", "Re 1.456 0.841 2.266", "Re 1.416 -2.479 -0.113", "Re -1.439 2.466 -0.113", "Re 1.440 2.469 -0.116", "Re 2.858 0.012 -0.116", "Re -1.420 -2.482 -0.114", "Re -2.859 0.011 -0.114", "Re -1.391 -0.803 -2.415", "Re 0.002 1.609 -2.415", "Re 1.394 -0.803 -2.415", "Re -2.678 -1.546 2.076", "Re 2.682 -1.547 2.078", "Re 0.002 3.096 2.078", "Re 0.002 -3.146 -2.325", "Re -2.723 1.574 -2.325", "Re 2.727 1.574 -2.329", "Re -0.001 -0.001 -4.601", "Re -1.378 -0.796 4.402", "Re -0.002 1.587 4.407", "Re 1.374 -0.795 4.407", "Re 0.000 4.776 -0.081", "Re 1.375 -4.039 2.147", "Re 4.136 -2.388 -0.081", "Re -2.810 3.210 2.147", "Re -1.374 -4.040 2.146", "Re -4.186 0.830 2.146", "Re 4.138 2.389 -0.080"], "at_the_reference": ["Sc 0.000 0.000 0.000", "Re 1.423 2.429 -0.018", "Re 2.815 0.018 -0.018", "Re 1.377 -2.466 -0.019", "Re -1.447 2.425 -0.019", "Re 1.387 0.801 2.329", "Re -1.401 -2.460 -0.019", "Re -2.831 0.017 -0.019", "Re -0.025 -1.631 2.321", "Re -1.425 0.794 2.321", "Re 1.382 0.798 -2.349", "Re -0.024 -1.624 -2.342", "Re -1.418 0.791 -2.342", "Re 2.702 -1.584 2.172", "Re -0.021 3.132 2.172", "Re 2.706 -1.584 -2.207", "Re -0.019 3.135 -2.207", "Re -2.752 -1.589 2.185", "Re -2.753 -1.590 -2.218", "Re -0.019 -0.011 4.493", "Re -0.016 -0.009 -4.538", "Re -0.016 4.759 -0.013", "Re 4.113 -2.393 -0.013", "Re -4.137 -2.388 -0.014", "Re 2.767 3.182 -2.264", "Re 4.140 0.806 -2.264", "Re 1.351 -4.021 2.235", "Re -2.807 3.180 2.235", "Re -1.391 -4.023 2.232", "Re 1.350 -4.019 -2.265"]}, "run_times": ["r²SCAN relaxation of the perfect crystal, in the DFT code (2 atoms): 23 s on 8 vCPUs (AMD EPYC).", "r²SCAN relaxation of a fault, with single points of it and of the perfect crystal, in the DFT code (12 atoms): 305 s on 16 vCPUs (AMD EPYC).", "a search of a guest's sites and forms on the learned potential PET-MAD (144 atoms): 98 s on 16 vCPUs (AMD EPYC).", "r²SCAN runs of the wide cell without a guest, in the DFT code, 2 runs (144 atoms): 345 to 672 s each on 16 vCPUs (AMD EPYC, Intel Xeon Platinum 8488C).", "r²SCAN relaxation and single point of a guest at one site, in the DFT code, 5 runs (144 atoms): 2,579 to 5,507 s each on 16 vCPUs (AMD EPYC, AMD EPYC 9755, Intel Xeon).", "PBEsol search for the perfect crystal's volume, in the DFT code (2 atoms): 11 s on 8 vCPUs (AMD EPYC).", "PBEsol single points on r²SCAN's structures, in the DFT code, 3 runs (144 atoms): 1,019 to 6,268 s each on 16 vCPUs (Intel Xeon, Intel Xeon 6975P-C).", "RPBE search for the perfect crystal's volume, in the DFT code (2 atoms): 14 s on 8 vCPUs (AMD EPYC).", "RPBE single points on r²SCAN's structures, in the DFT code, 3 runs (144 atoms): 1,261 to 2,076 s each on 16 vCPUs (Intel Xeon, Intel Xeon 6975P-C, Intel Xeon Platinum 8488C)."]}